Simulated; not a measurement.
{"formula": "Sc3V2Si3", "space_group": "P6_3/mcm", "property": "altermagnetism and spin splitting", "method": {"name": "r²SCAN", "program": "dft", "known_error": "Its classing of a given order agreed with a second analysis for all 137 antiferromagnets in our tests, so it is as sure as the calculated order and structure."}, "caution": "The crystal's structure or ground state is in some doubt; see the notes after the results.", "structure": {"cell": {"a": 7.668, "c": 5.23}, "sites": [["Sc", "6g", 0.2448, 0, 0.25], ["V", "4d", "1/3", "2/3", 0], ["Si", "6g", 0.5977, 0, 0.25]], "relaxed_in": "r²SCAN", "starting_structure": "a calculated one from the Materials Project"}, "values": {"is_altermagnet": false, "largest_spin_moment_within_a_sphere_μB": 1.44, "best_other_order_less_best_altermagnet_meV_per_magnetic_atom": -19}, "ground_state": {"method": "r²SCAN", "program": "dft", "energy_above_hull_meV_per_atom": 25, "magnetic_order": "antiferromagnetic"}, "notes_on_the_results": {"notes": ["In the calculated order, spins are opposed in all of the V–V pairs at 2.61 Å. The real crystal's pattern can be another.", "It isn't an altermagnet, since a translation takes one spin's atoms to the other's, which makes the two spins' bands the same at every k-point. Of the orders that were searched, the best altermagnet lies 19 meV per V higher. That compares the best order of each sort on the structure and k-points of the search's rougher runs, and so leaves out what each gains by relaxing.", "The remaining notes are on the crystal's structure and ground state.", "Only some starts reach its moments, and DFT often gives such a metal moments that the real one lacks, so this one's may not be real.", "In its magnetic order, a distortion shifts atoms by up to 0.01 Å, which is averaged out in the structure that is given."]}}